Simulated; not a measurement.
{"formula": "SrYO(BO3)", "space_group": "Pnma", "property": "Seebeck coefficient against doping and temperature", "of": {"carriers": "holes"}, "method": {"name": "Boltzmann equation at a constant relaxation time, on HSE06's bands with spin–orbit coupling, as our own script fitted them to its levels and r²SCAN's", "program": "The DFT code and BoltzTraP2 26.3.1", "known_error": "In our only tests with gaps over 1 eV in r²SCAN, on three oxides and TiCoSb, whose gaps reach 2.2 eV, it fell short of all 14 measured coefficients, typically by a third. Our checks add no k-points between the lines that a note describes, so a value can occasionally be off by several times what they show, above all where many bands cross near an edge, as in a supercell."}, "notes": ["Each mass is that of one parabolic band with as many holes and the same conductivity or Seebeck coefficient.", "The values without an axis are for grains of all orientations side by side.", "While one sign of carrier conducts, the coefficient depends on how the relaxation time changes with energy, and not on its length. The second set of values has scattering in proportion to the density of states, which in doped crystals missed measurements by more, nearly always falling short, and sometimes had the wrong sign.", "Doping only moves the Fermi level in the static crystal's bands, which is crude at 10²¹ per cm³. Phonon drag and polarons are left out, and whether the crystal can be so doped or so heated isn't calculated.", "The remaining notes are on the crystal's structure and ground state.", "The gap in r²SCAN is typically 20 to 30% too narrow, by our tests."], "caution": "Some of these results are doubtful; see the notes after them.", "values": {"net_doping_per_cm3": [1e+18, 1e+19, 1e+20, 1e+21], "seebeck_coefficient_microvolt_per_K": {"300 K": [701, 503, 307, 126], "600 K": [781, 582, 385, 192], "900 K": [824, 625, 427, 231]}, "seebeck_coefficient_with_scattering_by_density_of_states_microvolt_per_K": {"300 K": [642, 445, 251, 87], "600 K": [733, 535, 337, 147], "900 K": [785, 587, 389, 195]}, "seebeck_coefficient_by_axis_microvolt_per_K": {"a": {"300 K": [667, 469, 276, 136], "600 K": [830, 632, 436, null], "900 K": [null, null, null, null]}, "b": {"300 K": [712, 514, 318, 138], "600 K": [799, 601, 403, 211], "900 K": [842, 643, 445, 249]}, "c": {"300 K": [704, 505, 308, 122], "600 K": [768, 570, 371, 174], "900 K": [804, 606, 407, 209]}}, "conductivity_over_relaxation_time_1e18_per_ohm_m_s": {"300 K": [0.0075, 0.075, 0.73, 6.2], "600 K": [0.005, 0.05, 0.49, 4.4], "900 K": [0.0036, 0.036, 0.36, 3.3]}, "conductivity_over_relaxation_time_by_axis_1e18_per_ohm_m_s": {"a": {"300 K": [0.0023, 0.023, 0.22, 1.5], "600 K": [0.0017, 0.017, 0.16, null], "900 K": [null, null, null, null]}, "b": {"300 K": [0.0038, 0.038, 0.37, 3.4], "600 K": [0.0029, 0.029, 0.28, 2.6], "900 K": [0.0022, 0.022, 0.22, 2.1]}, "c": {"300 K": [0.016, 0.16, 1.6, 14], "600 K": [0.011, 0.1, 1.0, 9.1], "900 K": [0.007, 0.07, 0.69, 6.2]}}, "fermi_level_below_the_valence_band_top_eV": {"300 K": [-0.15, -0.09, -0.03, 0.05], "600 K": [-0.36, -0.24, -0.12, 0.01], "900 K": [-0.6, -0.42, -0.24, -0.05]}, "conductivity_mass_in_electron_masses": {"300 K": [3.8, 3.8, 3.8, 4.5], "600 K": [5.6, 5.6, 5.7, 6.4], "900 K": [7.8, 7.8, 7.9, 8.5]}, "seebeck_mass_in_electron_masses": {"300 K": [5.0, 5.0, 5.0, 4.8], "600 K": [4.6, 4.6, 4.6, 4.5], "900 K": [4.3, 4.3, 4.3, 4.2]}, "highest_power_factor_over_relaxation_time_1e10_W_per_m_K2_s": {"300 K": 11, "600 K": 16, "900 K": 18}, "doping_at_that_power_factor_per_cm3": {"300 K": 6e+20, "600 K": 1e+21, "900 K": 1e+21}, "seebeck_coefficient_at_that_power_factor_microvolt_per_K": {"300 K": 168, "600 K": 192, "900 K": 231}, "gap_of_these_bands_eV": 5.91}, "structure": {"cell": {"a": 10.925, "b": 3.643, "c": 9.628}, "sites": [["Sr", "4c", 0.0843, 0.25, 0.1561], ["Y", "4c", 0.1097, 0.25, 0.5828], ["B", "4c", 0.2059, 0.25, 0.8645], ["O", "4c", 0.0019, 0.25, 0.3855], ["O", "4c", 0.0786, 0.25, 0.8605], ["O", "4c", 0.2655, 0.25, 0.9907], ["O", "4c", 0.2701, 0.25, 0.7406]], "relaxed_in": "r²SCAN", "starting_structure": "a guess, made by putting other elements into another crystal's structure, and relaxing or resizing it with learned potentials"}, "ground_state": {"method": "r²SCAN", "program": "dft", "energy_above_hull_meV_per_atom": 0, "magnetic_order": "none"}, "notes_on_the_results": {"notes": ["The bands are r²SCAN's, corrected by a fit to HSE06's own levels at 38 k-points. Near the edges the fit misses a point that is left out of it by about 7 meV, on average.", "The bands have a gap of 5.91 eV, against a gap of 4.80 eV in r²SCAN with spin–orbit coupling.", "Within 0.3 eV of their top, the valence bands have maxima at Γ (one valley), at Γ (one valley, 0.02 eV lower), at the zone-boundary point k = (0, 0.5, 0) (one valley, 0.15 eV lower), at Γ (one valley, 0.16 eV lower) and further off at other points. Here k is in the reciprocal axes of the conventional cell. Valleys with a barrier of under 15 meV between them count as one. Where two bands cross, the interpolation can make the crossing look like a valley.", "The sums count the calculated bands' states within 1.2 eV of the band edges, with BoltzTraP2's limit on the Fermi function's argument (fd._FD_XMAX) set to 60. For the second set, our script finds the mean squared velocity at each energy in bins of 0.005 meV, on up to eight randomly shifted k-meshes.", "BoltzTraP2 interpolated the bands from 459 k-points that symmetry leaves distinct, and misses further points near the edges by about 1 meV. The crystal's lattice planes lie up to 10.9 Å apart, so each k-point near a band edge was put on a line of 16 across the zone, at right angles to those planes. As a check, the sums were repeated with lines of half as many, and with a Fourier series that is smoother from one line to the next, each time with other random shifts. That changes the given tables of Seebeck coefficients and conductivities by 5% or less, with a coefficient's size taken as at least 86 μV/K and at most 500. Any that it changes by over 5%, or doesn't give, is null, as is an axis's coefficient wherever its conductivity is. So is any mass or power factor that rests on one, or itself changes by over 10%, or whose best doping isn't settled.", "The highest power factor is sought among the dopings of 10¹⁷ to 10²¹ per cm³ that give the coefficient the carriers' own sign, and leave the Fermi level within 0.5 eV of the gap. At 600 and 900 K it is still rising at one of those limits."]}, "run_times": {"this_property": ["r²SCAN+SOC single point with band energies, 4 runs (28 atoms, 32 k-points): from 23 s (bands at 8 k-points) to 55 s (bands at 40 k-points) on 16 vCPUs, summing to 2.9 min.", "Gaussian-process model of a hybrid's correction to the bands, 3 runs: 2 s each on 4 vCPUs (AMD EPYC), summing to 6 s.", "HSE06+SOC single point with band energies, 4 runs (28 atoms, 12 k-points, light settings): from 1.9 min (bands at 6 k-points) to 5.4 min (bands at 9 k-points) on 32 vCPUs (Intel Xeon), summing to 12 min.", "r²SCAN+SOC single point with band energies, 5 runs (28 atoms, 32 k-points): from 52 s to 4.0 min (both of those: bands at 71 k-points) on 16 vCPUs (Intel Xeon), summing to 12 min.", "BoltzTraP2, band interpolation and Boltzmann transport, 3 runs (28 atoms, 22 bands): from 13 s (247 irreducible k-points) to 18 s (459 irreducible k-points) on 4 vCPUs (AMD EPYC), summing to 47 s.", "BoltzTraP2, band interpolation and search for valleys (28 atoms, 22 bands, 109 irreducible k-points): 2 s on 4 vCPUs (AMD EPYC).", "Together these used 10 vCPU-hours."]}}